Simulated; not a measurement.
{"material": "amorphous SiO₂/largely crystalline HfO₂ with an oxide layer of 75% Rb and 25% Ti", "family": "dipole layers between amorphous silica and largely crystalline hafnia", "design": {"dopant": "Ti", "codopant": "Rb", "share": 75}, "added_cations_1e14_per_cm2": {"Rb": 5.44, "Ti": 1.81}, "method": "Learned potentials made this structure. NEP89 quenched the two films, and PET-MAD relaxed them, and then, with every mass set to 25 u, melted the middle of the stack at 5000 K, held it at 3200 K for 4.5 ps, cooled it to 1400 K in 9 ps and then to 100 K, and relaxed it. r²SCAN at 500 eV (PAW, Γ point, dipole correction) then relaxed it for up to 12 steps, towards 0.12 eV/Å. Atoms tagged 0 stayed where the potentials put them, and those tagged 2 moved as one body. The undoped stacks' and crystalline oxides' values were calculated beforehand in the DFT code, with the same PAW files. A threshold shift is the vacuum step of a blank, which is the same stack with a layer of HfO₂, less this stack's.", "check_against_measurements": "This method missed its check: for six elements, differences between mean shifts were 0.32 V off, where 0.25 was allowed and predicting no change gives 0.44. That supports a large change's direction, and not its size. The other quantities are unchecked. No measured shift was compared for Rb. Measured with Ti alone, in other stacks: about +0.25 V for 1 nm of its oxide (Maeng et al., Applied Physics Letters 96, 082905, 2010).", "limits": "There is no silicon channel, gate metal or fixed charge, and the layer was put at the interface by hand. The potentials have no explicit long-range electrostatics. PET-MAD's energies favour large dipoles more than r²SCAN's do, so it probably exaggerates differences between layers. The slab's free faces can set its gap. The melt's height is fixed by an assumed volume for each oxide, which the added thickness mostly repeats.", "note": "This is one small glass. Its step scatters from glass to glass by 0.6 to 1.2 V, depending on the layer, so only the mean of many is a prediction. A state's shares are as the DFT code divides it among the atoms, and another division would give other shares.", "zero_of_the_shifts": "The blank only adds HfO₂ to HfO₂, which should shift nothing, yet its vacuum step lies 0.26 ± 0.05 V from that of the stack with no layer, for an unknown cause. So the zero of these shifts is unsure by about that much, and those from the blank were mostly more negative than the measured ones.", "threshold_shift_of_all_cells_V": {"mean": -1.564, "standard_error": 0.106, "cells": 126, "mean_from_the_stack_with_no_layer": -1.302}, "r2SCAN": {"vacuum_step_hafnia_less_silica_eV": -1.898, "slab_gap_eV": 2.07, "highest_filled_state_shares": {"O": 0.94, "Si": 0.06, "Hf": 0.0, "Rb": 0.0, "Ti": 0.0}, "lowest_empty_state_shares": {"O": 0.26, "Si": 0.0, "Hf": 0.07, "Rb": 0.01, "Ti": 0.65}, "threshold_shift_V": 0.041, "largest_force_left_eV_per_angstrom": 0.102, "dopants": {"Rb": {"effective_coordination_number": 5.12, "oxygen_bond_angstrom": 2.89, "share_of_its_oxygens_on_Si": 0.6, "share_of_its_oxygens_on_Hf": 0.36}, "Ti": {"effective_coordination_number": 3.91, "oxygen_bond_angstrom": 1.833, "share_of_its_oxygens_on_Si": 0.11, "share_of_its_oxygens_on_Hf": 0.78}}, "Si_O_Si_bridges": 46, "oxygens_on_one_Si": 4, "O_O_bonds": 0}, "structure_from_the_learned_potentials": {"cell_angstrom": [10.5, 10.5, 30.0], "elements": "O O Si O Si O O O O O Si Si O O O O O O O Si O O Si O O O O O Si O O O O Si O Si O Si O O Si O O O Si O O O Si O Si Si Si Si Si O O O O O O O O O Si Si Si Si O Si O Si Hf O O O Hf Hf O O O O O O Hf Hf O O O O O O O O O O O O O O O Hf Hf O O Hf Hf O O Hf Hf O O O Hf O O Hf Hf Hf O Hf O O O O O Hf O O Hf Hf O Hf O O O O Hf Hf O O Hf Hf O O Rb Ti Rb Ti Rb O Rb Rb O O O Rb O", "tags": "000100110111100000111011001101010000010101100100101111111100111110000000112212212121222121111221222222112111122221221122112121122211211112121112111111111111111", "positions_angstrom": [[3.497, 2.172, 6.579], [4.709, 10.22, 8.906], [0.591, 2.062, 8.941], [7.493, 2.593, 9.664], [2.102, 1.363, 6.589], [1.678, 7.81, 5.482], [0.646, 1.935, 10.547], [3.121, 3.831, 11.91], [9.574, 1.588, 8.598], [8.515, 0.502, 10.864], [6.964, 4.06, 10.066], [9.421, 5.254, 11.77], [5.606, 3.844, 10.966], [1.025, 2.388, 5.924], [9.637, 4.157, 6.672], [4.038, 8.484, 6.134], [7.383, 0.137, 8.548], [5.687, 0.768, 6.739], [4.705, 7.849, 11.266], [4.389, 4.755, 11.481], [10.195, 6.068, 10.585], [10.448, 8.305, 9.214], [4.576, 1.026, 9.867], [8.021, 4.722, 11.082], [1.365, 6.654, 7.862], [8.922, 6.267, 8.293], [8.157, 7.79, 10.458], [2.338, 7.884, 10.151], [2.509, 8.99, 6.24], [8.032, 9.792, 13.234], [2.26, 10.498, 5.714], [3.247, 1.368, 10.756], [4.19, 7.248, 8.51], [8.236, 1.189, 9.416], [9.948, 6.637, 5.947], [6.011, 10.142, 7.881], [7.526, 5.428, 6.252], [3.824, 7.223, 10.068], [5.747, 3.474, 6.654], [5.457, 10.233, 13.48], [4.978, 2.168, 7.194], [9.435, 6.019, 13.148], [10.299, 3.843, 12.126], [4.911, 2.234, 8.837], [9.001, 5.64, 6.801], [6.209, 7.742, 13.444], [5.216, 6.1, 6.614], [1.629, 1.094, 8.138], [0.279, 2.336, 12.059], [0.963, 3.523, 8.301], [4.721, 7.316, 12.842], [9.294, 7.143, 9.623], [5.628, 1.084, 12.634], [3.086, 2.244, 12.125], [6.639, 9.211, 13.928], [3.743, 5.633, 10.321], [4.832, 5.651, 12.749], [1.67, 2.001, 12.877], [6.573, 4.87, 8.707], [2.074, 9.091, 7.792], [7.116, 1.692, 12.932], [5.666, 0.814, 11.046], [9.753, 1.343, 12.875], [4.356, 1.961, 13.105], [8.326, 0.692, 12.443], [6.244, 4.941, 7.1], [4.938, 7.596, 7.142], [1.471, 7.997, 8.787], [6.199, 8.6, 7.414], [1.042, 6.544, 6.263], [1.518, 5.007, 5.979], [0.704, 3.779, 6.699], [9.782, 8.931, 20.403], [6.368, 2.186, 18.942], [6.384, 6.476, 22.703], [9.884, 3.953, 22.514], [6.386, 3.637, 20.398], [8.134, 5.361, 22.996], [8.13, 9.24, 24.449], [8.102, 10.358, 20.817], [6.384, 3.952, 22.512], [8.115, 5.088, 20.865], [2.884, 6.476, 22.705], [9.963, 2.269, 18.727], [4.633, 5.362, 22.995], [1.132, 0.114, 22.981], [8.137, 6.801, 24.515], [2.864, 2.24, 18.735], [9.883, 1.233, 22.695], [6.681, 9.204, 15.537], [6.353, 7.469, 18.858], [8.09, 7.755, 20.784], [4.654, 5.083, 20.871], [4.631, 9.241, 24.453], [4.634, 6.8, 24.518], [1.167, 5.086, 20.786], [6.381, 9.204, 22.5], [4.632, 3.987, 24.464], [9.884, 6.479, 22.694], [4.631, 1.545, 24.51], [9.884, 9.207, 22.498], [6.384, 7.951, 24.086], [4.673, 6.338, 19.33], [4.774, 10.351, 20.796], [2.884, 9.202, 22.499], [8.084, 6.35, 19.302], [9.978, 3.723, 20.326], [2.94, 5.043, 18.801], [4.957, 0.775, 17.013], [1.132, 5.361, 22.994], [9.884, 7.949, 24.08], [1.134, 3.988, 24.466], [1.133, 1.545, 24.512], [3.109, 7.521, 18.819], [2.884, 7.95, 24.086], [2.883, 1.228, 22.694], [8.215, 2.62, 20.578], [4.55, 1.121, 19.139], [9.884, 2.695, 24.093], [6.383, 2.694, 24.092], [9.403, 7.772, 18.633], [1.184, 0.96, 19.043], [8.132, 3.987, 24.468], [9.872, 5.194, 18.861], [2.882, 3.952, 22.51], [4.664, 7.791, 20.762], [1.095, 10.293, 20.783], [4.632, 0.112, 22.98], [1.129, 6.8, 24.516], [6.383, 1.228, 22.697], [8.224, 1.188, 19.126], [2.817, 3.67, 20.347], [8.133, 1.545, 24.514], [2.881, 8.874, 20.388], [2.995, 10.243, 18.996], [6.389, 4.982, 18.829], [1.141, 2.538, 20.572], [1.132, 9.24, 24.452], [1.261, 6.345, 18.879], [8.133, 0.115, 22.98], [6.581, 10.101, 18.741], [9.586, 9.074, 15.872], [6.387, 8.921, 20.425], [2.883, 2.694, 24.09], [0.99, 7.297, 17.134], [9.768, 10.23, 18.865], [1.658, 5.663, 13.977], [6.533, 10.45, 16.93], [8.346, 6.7, 15.408], [10.467, 8.923, 17.29], [10.162, 1.5, 15.646], [7.818, 1.155, 16.976], [3.278, 8.994, 16.154], [5.657, 3.36, 16.383], [1.109, 10.438, 17.245], [4.57, 2.594, 20.602], [3.466, 7.706, 13.699], [0.008, 8.542, 12.197], [1.049, 7.808, 20.277]]}, "structure_after_r2SCAN": {"cell_angstrom": [10.5, 10.5, 30.0], "elements": "O O Si O Si O O O O O Si Si O O O O O O O Si O O Si O O O O O Si O O O O Si O Si O Si O O Si O O O Si O O O Si O Si Si Si Si Si O O O O O O O O O Si Si Si Si O Si O Si Hf O O O Hf Hf O O O O O O Hf Hf O O O O O O O O O O O O O O O Hf Hf O O Hf Hf O O Hf Hf O O O Hf O O Hf Hf Hf O Hf O O O O O Hf O O Hf Hf O Hf O O O O Hf Hf O O Hf Hf O O Rb Ti Rb Ti Rb O Rb Rb O O O Rb O", "tags": "000100110111100000111011001101010000010101100100101111111100111110000000112212212121222121111221222222112111122221221122112121122211211112121112111111111111111", "positions_angstrom": [[3.497, 2.172, 6.579], [4.709, 10.22, 8.906], [0.591, 2.062, 8.941], [7.476, 2.578, 9.64], [2.102, 1.363, 6.589], [1.678, 7.81, 5.482], [0.702, 1.942, 10.542], [3.275, 3.816, 12.036], [9.574, 1.588, 8.598], [8.591, 0.539, 10.855], [7.015, 4.061, 10.054], [9.51, 5.262, 11.732], [5.669, 3.853, 10.962], [1.025, 2.388, 5.924], [9.637, 4.157, 6.672], [4.038, 8.484, 6.134], [7.383, 0.137, 8.548], [5.687, 0.768, 6.739], [4.794, 7.858, 11.185], [4.47, 4.77, 11.495], [10.255, 6.068, 10.531], [10.448, 8.305, 9.214], [4.619, 1.022, 9.875], [8.128, 4.661, 11.051], [1.365, 6.654, 7.862], [8.922, 6.267, 8.293], [8.205, 7.76, 10.519], [2.353, 7.881, 10.147], [2.509, 8.99, 6.24], [8.291, 9.825, 13.172], [2.26, 10.498, 5.714], [3.309, 1.39, 10.776], [4.19, 7.248, 8.51], [8.236, 1.189, 9.416], [9.948, 6.637, 5.947], [6.011, 10.142, 7.881], [7.526, 5.428, 6.252], [3.836, 7.214, 10.063], [5.747, 3.474, 6.654], [5.735, 10.166, 13.551], [4.978, 2.168, 7.194], [9.495, 6.026, 13.112], [10.464, 3.913, 12.093], [4.911, 2.234, 8.837], [9.001, 5.64, 6.801], [6.465, 7.705, 13.262], [5.216, 6.1, 6.614], [1.629, 1.094, 8.138], [0.394, 2.399, 12.046], [0.963, 3.523, 8.301], [4.926, 7.342, 12.753], [9.304, 7.14, 9.626], [5.736, 1.0, 12.65], [3.202, 2.225, 12.167], [6.956, 9.12, 13.816], [3.735, 5.631, 10.368], [4.981, 5.687, 12.712], [1.762, 1.999, 12.876], [6.573, 4.87, 8.707], [2.074, 9.091, 7.792], [7.198, 1.692, 12.921], [5.71, 0.759, 11.059], [9.836, 1.461, 12.88], [4.434, 1.813, 13.151], [8.456, 0.762, 12.424], [6.244, 4.941, 7.1], [4.938, 7.596, 7.142], [1.471, 7.997, 8.787], [6.199, 8.6, 7.414], [1.042, 6.544, 6.263], [1.518, 5.007, 5.979], [0.704, 3.779, 6.699], [10.767, 8.502, 20.306], [7.359, 1.759, 18.886], [7.387, 6.027, 22.598], [10.887, 3.504, 22.408], [7.384, 3.215, 20.302], [9.136, 4.912, 22.89], [9.132, 8.791, 24.344], [9.079, 9.922, 20.7], [7.387, 3.502, 22.406], [9.111, 4.646, 20.76], [3.886, 6.026, 22.599], [10.952, 1.849, 18.614], [5.636, 4.912, 22.89], [2.135, -0.336, 22.876], [9.14, 6.352, 24.41], [3.824, 1.833, 18.646], [10.886, 0.783, 22.59], [7.215, 8.947, 15.402], [7.351, 7.049, 18.751], [9.08, 7.318, 20.693], [5.656, 4.653, 20.761], [5.634, 8.792, 24.347], [5.636, 6.351, 24.413], [2.17, 4.66, 20.682], [7.383, 8.755, 22.394], [5.634, 3.538, 24.359], [10.886, 6.029, 22.588], [5.634, 1.096, 24.404], [10.886, 8.758, 22.392], [7.387, 7.501, 23.98], [5.667, 5.921, 19.237], [5.762, 9.91, 20.684], [3.886, 8.752, 22.393], [9.082, 5.918, 19.215], [10.972, 3.29, 20.218], [3.93, 4.634, 18.694], [5.906, 0.526, 16.964], [2.135, 4.912, 22.888], [10.886, 7.5, 23.975], [2.137, 3.538, 24.36], [2.136, 1.095, 24.406], [4.101, 7.112, 18.724], [3.886, 7.501, 23.981], [3.885, 0.779, 22.588], [9.221, 2.185, 20.475], [5.515, 0.733, 19.061], [10.886, 2.245, 23.988], [7.386, 2.245, 23.986], [10.373, 7.358, 18.541], [2.157, 0.536, 18.931], [9.135, 3.538, 24.362], [10.878, 4.781, 18.769], [3.884, 3.502, 22.405], [5.663, 7.36, 20.661], [2.086, 9.863, 20.673], [5.634, -0.337, 22.874], [2.131, 6.351, 24.41], [7.386, 0.779, 22.592], [9.217, 0.771, 19.014], [3.796, 3.252, 20.241], [9.136, 1.096, 24.408], [3.879, 8.462, 20.278], [3.975, 9.835, 18.882], [7.395, 4.56, 18.724], [2.122, 2.107, 20.479], [2.134, 8.791, 24.346], [2.259, 5.935, 18.776], [9.136, -0.334, 22.875], [7.542, 9.676, 18.609], [10.422, 8.598, 15.788], [7.38, 8.497, 20.312], [3.886, 2.245, 23.984], [1.951, 6.902, 17.046], [10.746, 9.801, 18.771], [1.817, 5.941, 14.157], [7.437, 10.141, 16.836], [8.592, 6.544, 15.432], [11.378, 8.491, 17.185], [11.1, 1.011, 15.434], [8.785, 0.788, 16.868], [4.216, 8.717, 16.167], [6.769, 3.029, 16.304], [2.018, 10.011, 17.128], [5.547, 2.177, 20.515], [3.749, 7.795, 13.68], [0.099, 8.519, 12.143], [2.037, 7.389, 20.17]]}, "run_times": ["melt and quench of 2 cells with the learned potential PET-MAD, 64 runs (159 atoms): 2,963 to 5,869 s each on 4 vCPUs (AMD EPYC, Intel Xeon).", "r²SCAN relaxation, 126 runs (159 atoms): 98 to 1,283 s each on 16 vCPUs (AMD EPYC, Intel Xeon).", "HSE06 single point, 4 runs (159 atoms): 597 to 708 s each on 16 vCPUs (AMD EPYC)."]}